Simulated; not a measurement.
{"series": "Quadrupole couplings: perfect cells of amorphous In–Ga–Zn oxides with Ga:Zn = 1:3", "what_changes": "In's share of the cations, and the rate of cooling where the members' names differ in it", "about": "These values are gathered from the members' own records, and the series may have further members that aren't given here. A pair of members is compared in the methods that have both. The methods disagree on it if two put it in opposite orders, each by more than any stated margin, and it's otherwise too close to tell if one is within that margin. Signs are counted likewise. A percentage is null where the mean size is within the margin. Agreement between methods doesn't show that they're right.", "quantities": [{"quantity": "the mean over a film of the mean size of ¹¹⁵In's C_Q over a cell's atoms, in MHz", "methods_and_checks": ["Plane-wave PAW DFT in VASP 6.6.1, with the potentials In_d, Ga_d_GW, Zn, O and H, at 450 eV, in a periodic amorphous cell of about 72 metal atoms, made self-consistent at the one k-point (¼, ¼, ¼). Each run begins with a rough one in PBEsol, which in a charged cell gives a BRMIX warning, as it starts from neutral atoms. Every run is a single point at a structure that r²SCAN relaxed in our DFT code, in a cell that a learned potential had quenched. r²SCAN and LAK are meta-GGAs, and HSE06 is a screened hybrid. A quadrupole coupling, as NMR sees it, is C_Q = eQV_zz/h, where V_zz is the largest principal value in size of the electric field gradient at the nucleus, with the atoms at rest and no spin. η is that tensor's asymmetry, from 0 to 1, and near 1 the sign of C_Q means little. Q is 2.85783 for ²H, −25.58 for ¹⁷O, 772 for ¹¹⁵In, 107 for ⁷¹Ga and 122 for ⁶⁷Zn, in mb (Pyykkö, Mol. Phys. 116, 1328, 2018), the last good to 8%. The cores are frozen, so their polarisation is left out. Semicore r²SCAN frees the s and p shells under the metals' d shells, with their _sv_GW potentials at 520 eV. In, Ga and Zn count as bonded to O within 2.65, 2.35 and 2.5 Å, and to H within 2.45, 2.2 and 2.25, and H to O within 1.3. Against PySCF's r²SCAN with all electrons in 11 small molecules, the gradients at In, Ga and Zn were on average 10 to 12% too small with the usual potentials, and 2 to 4% with semicore ones, which free the next s and p shells. With either they were about 4% too small at O, and 3% too large at H. In four cells of amorphous InGaZnO₄, semicore potentials raised In's by 10%, Ga's by 9% and Zn's by 4%. No value here is corrected for that. In five defects' cells with the usual potentials, a cutoff of 600 eV or four k-points moved an element's in r²SCAN by under 1% on average. No larger cell was tried, and no second code has repeated a film. Against seven measured couplings of Zn, Ga and O in crystalline oxides and hydroxides, r²SCAN's median miss was 20%, which misses our bar of 15%, LAK's 20% and HSE06's 18%. r²SCAN's were 20 to 26% too small at three Ga, 43% at the one Zn, and up to 17% too large at three O. With semicore potentials, which we tried afterwards, its median miss was 18%. We found none at In or H, or in a film. The methods share their atoms, so they can agree on a difference that is only the sample's scatter."], "members": [{"member": "In:Ga:Zn = 2:1:3, cooled at 10 K/ps", "note": "Over 7 values, with a standard error of about 6.", "r²SCAN": 201.0, "LAK": 199.0, "HSE06": 212.0, "semicore r²SCAN": 219.0}, {"member": "In:Ga:Zn = 5:1:3, cooled at 10 K/ps", "note": "Over 6 values, with a standard error of about 4.", "r²SCAN": 197.0, "LAK": 195.0, "HSE06": 208.0, "semicore r²SCAN": 213.0}], "agreement": {"margin": 8.0, "all methods": {"on_each_member's_sign": {"agree": 2, "disagree": 0}, "on_each_pair's_order": {"agree": 0, "disagree": 0, "too_close_to_tell": 1}}, "LAK against r²SCAN": {"on_each_member's_sign": {"agree": 2, "disagree": 0}, "on_each_pair's_order": {"agree": 0, "disagree": 0, "too_close_to_tell": 1}, "mean_difference": -2.0, "mean_absolute_difference_as_percent_of_the_mean_size": 1.0, "mean_absolute_difference_in_changes_between_members_as_percent_of_their_mean_size": null}, "HSE06 against r²SCAN": {"on_each_member's_sign": {"agree": 2, "disagree": 0}, "on_each_pair's_order": {"agree": 0, "disagree": 0, "too_close_to_tell": 1}, "mean_difference": 11.0, "mean_absolute_difference_as_percent_of_the_mean_size": 5.5, "mean_absolute_difference_in_changes_between_members_as_percent_of_their_mean_size": null}, "semicore r²SCAN against r²SCAN": {"on_each_member's_sign": {"agree": 2, "disagree": 0}, "on_each_pair's_order": {"agree": 0, "disagree": 0, "too_close_to_tell": 1}, "mean_difference": 17.0, "mean_absolute_difference_as_percent_of_the_mean_size": 8.5, "mean_absolute_difference_in_changes_between_members_as_percent_of_their_mean_size": null}}}, {"quantity": "the mean over a film of the mean size of ¹⁷O's C_Q over a cell's atoms, in MHz", "methods_and_checks": ["Plane-wave PAW DFT in VASP 6.6.1, with the potentials In_d, Ga_d_GW, Zn, O and H, at 450 eV, in a periodic amorphous cell of about 72 metal atoms, made self-consistent at the one k-point (¼, ¼, ¼). Each run begins with a rough one in PBEsol, which in a charged cell gives a BRMIX warning, as it starts from neutral atoms. Every run is a single point at a structure that r²SCAN relaxed in our DFT code, in a cell that a learned potential had quenched. r²SCAN and LAK are meta-GGAs, and HSE06 is a screened hybrid. A quadrupole coupling, as NMR sees it, is C_Q = eQV_zz/h, where V_zz is the largest principal value in size of the electric field gradient at the nucleus, with the atoms at rest and no spin. η is that tensor's asymmetry, from 0 to 1, and near 1 the sign of C_Q means little. Q is 2.85783 for ²H, −25.58 for ¹⁷O, 772 for ¹¹⁵In, 107 for ⁷¹Ga and 122 for ⁶⁷Zn, in mb (Pyykkö, Mol. Phys. 116, 1328, 2018), the last good to 8%. The cores are frozen, so their polarisation is left out. Semicore r²SCAN frees the s and p shells under the metals' d shells, with their _sv_GW potentials at 520 eV. In, Ga and Zn count as bonded to O within 2.65, 2.35 and 2.5 Å, and to H within 2.45, 2.2 and 2.25, and H to O within 1.3. Against PySCF's r²SCAN with all electrons in 11 small molecules, the gradients at In, Ga and Zn were on average 10 to 12% too small with the usual potentials, and 2 to 4% with semicore ones, which free the next s and p shells. With either they were about 4% too small at O, and 3% too large at H. In four cells of amorphous InGaZnO₄, semicore potentials raised In's by 10%, Ga's by 9% and Zn's by 4%. No value here is corrected for that. In five defects' cells with the usual potentials, a cutoff of 600 eV or four k-points moved an element's in r²SCAN by under 1% on average. No larger cell was tried, and no second code has repeated a film. Against seven measured couplings of Zn, Ga and O in crystalline oxides and hydroxides, r²SCAN's median miss was 20%, which misses our bar of 15%, LAK's 20% and HSE06's 18%. r²SCAN's were 20 to 26% too small at three Ga, 43% at the one Zn, and up to 17% too large at three O. With semicore potentials, which we tried afterwards, its median miss was 18%. We found none at In or H, or in a film. The methods share their atoms, so they can agree on a difference that is only the sample's scatter."], "members": [{"member": "In:Ga:Zn = 2:1:3, cooled at 10 K/ps", "note": "Over 7 values, with a standard error of about 0.04.", "r²SCAN": 3.11, "LAK": 2.93, "HSE06": 3.25, "semicore r²SCAN": 3.11}, {"member": "In:Ga:Zn = 5:1:3, cooled at 10 K/ps", "note": "Over 6 values, with a standard error of about 0.05.", "r²SCAN": 3.0, "LAK": 2.8, "HSE06": 3.15, "semicore r²SCAN": 2.99}], "agreement": {"margin": 0.07, "all methods": {"on_each_member's_sign": {"agree": 2, "disagree": 0}, "on_each_pair's_order": {"agree": 1, "disagree": 0}}, "LAK against r²SCAN": {"on_each_member's_sign": {"agree": 2, "disagree": 0}, "on_each_pair's_order": {"agree": 1, "disagree": 0}, "mean_difference": -0.19, "mean_absolute_difference_as_percent_of_the_mean_size": 6.2, "mean_absolute_difference_in_changes_between_members_as_percent_of_their_mean_size": 18.2}, "HSE06 against r²SCAN": {"on_each_member's_sign": {"agree": 2, "disagree": 0}, "on_each_pair's_order": {"agree": 1, "disagree": 0}, "mean_difference": 0.145, "mean_absolute_difference_as_percent_of_the_mean_size": 4.7, "mean_absolute_difference_in_changes_between_members_as_percent_of_their_mean_size": 9.1}, "semicore r²SCAN against r²SCAN": {"on_each_member's_sign": {"agree": 2, "disagree": 0}, "on_each_pair's_order": {"agree": 1, "disagree": 0}, "mean_difference": -0.005, "mean_absolute_difference_as_percent_of_the_mean_size": 0.2, "mean_absolute_difference_in_changes_between_members_as_percent_of_their_mean_size": 9.1}}}, {"quantity": "the mean over a film of the mean size of ⁶⁷Zn's C_Q over a cell's atoms, in MHz", "methods_and_checks": ["Plane-wave PAW DFT in VASP 6.6.1, with the potentials In_d, Ga_d_GW, Zn, O and H, at 450 eV, in a periodic amorphous cell of about 72 metal atoms, made self-consistent at the one k-point (¼, ¼, ¼). Each run begins with a rough one in PBEsol, which in a charged cell gives a BRMIX warning, as it starts from neutral atoms. Every run is a single point at a structure that r²SCAN relaxed in our DFT code, in a cell that a learned potential had quenched. r²SCAN and LAK are meta-GGAs, and HSE06 is a screened hybrid. A quadrupole coupling, as NMR sees it, is C_Q = eQV_zz/h, where V_zz is the largest principal value in size of the electric field gradient at the nucleus, with the atoms at rest and no spin. η is that tensor's asymmetry, from 0 to 1, and near 1 the sign of C_Q means little. Q is 2.85783 for ²H, −25.58 for ¹⁷O, 772 for ¹¹⁵In, 107 for ⁷¹Ga and 122 for ⁶⁷Zn, in mb (Pyykkö, Mol. Phys. 116, 1328, 2018), the last good to 8%. The cores are frozen, so their polarisation is left out. Semicore r²SCAN frees the s and p shells under the metals' d shells, with their _sv_GW potentials at 520 eV. In, Ga and Zn count as bonded to O within 2.65, 2.35 and 2.5 Å, and to H within 2.45, 2.2 and 2.25, and H to O within 1.3. Against PySCF's r²SCAN with all electrons in 11 small molecules, the gradients at In, Ga and Zn were on average 10 to 12% too small with the usual potentials, and 2 to 4% with semicore ones, which free the next s and p shells. With either they were about 4% too small at O, and 3% too large at H. In four cells of amorphous InGaZnO₄, semicore potentials raised In's by 10%, Ga's by 9% and Zn's by 4%. No value here is corrected for that. In five defects' cells with the usual potentials, a cutoff of 600 eV or four k-points moved an element's in r²SCAN by under 1% on average. No larger cell was tried, and no second code has repeated a film. Against seven measured couplings of Zn, Ga and O in crystalline oxides and hydroxides, r²SCAN's median miss was 20%, which misses our bar of 15%, LAK's 20% and HSE06's 18%. r²SCAN's were 20 to 26% too small at three Ga, 43% at the one Zn, and up to 17% too large at three O. With semicore potentials, which we tried afterwards, its median miss was 18%. We found none at In or H, or in a film. The methods share their atoms, so they can agree on a difference that is only the sample's scatter."], "members": [{"member": "In:Ga:Zn = 2:1:3, cooled at 10 K/ps", "note": "Over 7 values, with a standard error of about 0.6.", "r²SCAN": 21.2, "LAK": 21.6, "HSE06": 21.8, "semicore r²SCAN": 22.1}, {"member": "In:Ga:Zn = 5:1:3, cooled at 10 K/ps", "note": "Over 6 values, with a standard error of about 0.4.", "r²SCAN": 20.6, "LAK": 21.0, "HSE06": 21.1, "semicore r²SCAN": 21.4}], "agreement": {"margin": 0.9, "all methods": {"on_each_member's_sign": {"agree": 2, "disagree": 0}, "on_each_pair's_order": {"agree": 0, "disagree": 0, "too_close_to_tell": 1}}, "LAK against r²SCAN": {"on_each_member's_sign": {"agree": 2, "disagree": 0}, "on_each_pair's_order": {"agree": 0, "disagree": 0, "too_close_to_tell": 1}, "mean_difference": 0.4, "mean_absolute_difference_as_percent_of_the_mean_size": 1.9, "mean_absolute_difference_in_changes_between_members_as_percent_of_their_mean_size": null}, "HSE06 against r²SCAN": {"on_each_member's_sign": {"agree": 2, "disagree": 0}, "on_each_pair's_order": {"agree": 0, "disagree": 0, "too_close_to_tell": 1}, "mean_difference": 0.55, "mean_absolute_difference_as_percent_of_the_mean_size": 2.6, "mean_absolute_difference_in_changes_between_members_as_percent_of_their_mean_size": null}, "semicore r²SCAN against r²SCAN": {"on_each_member's_sign": {"agree": 2, "disagree": 0}, "on_each_pair's_order": {"agree": 0, "disagree": 0, "too_close_to_tell": 1}, "mean_difference": 0.85, "mean_absolute_difference_as_percent_of_the_mean_size": 4.1, "mean_absolute_difference_in_changes_between_members_as_percent_of_their_mean_size": null}}}, {"quantity": "the mean over a film of the mean size of ⁷¹Ga's C_Q over a cell's atoms, in MHz", "methods_and_checks": ["Plane-wave PAW DFT in VASP 6.6.1, with the potentials In_d, Ga_d_GW, Zn, O and H, at 450 eV, in a periodic amorphous cell of about 72 metal atoms, made self-consistent at the one k-point (¼, ¼, ¼). Each run begins with a rough one in PBEsol, which in a charged cell gives a BRMIX warning, as it starts from neutral atoms. Every run is a single point at a structure that r²SCAN relaxed in our DFT code, in a cell that a learned potential had quenched. r²SCAN and LAK are meta-GGAs, and HSE06 is a screened hybrid. A quadrupole coupling, as NMR sees it, is C_Q = eQV_zz/h, where V_zz is the largest principal value in size of the electric field gradient at the nucleus, with the atoms at rest and no spin. η is that tensor's asymmetry, from 0 to 1, and near 1 the sign of C_Q means little. Q is 2.85783 for ²H, −25.58 for ¹⁷O, 772 for ¹¹⁵In, 107 for ⁷¹Ga and 122 for ⁶⁷Zn, in mb (Pyykkö, Mol. Phys. 116, 1328, 2018), the last good to 8%. The cores are frozen, so their polarisation is left out. Semicore r²SCAN frees the s and p shells under the metals' d shells, with their _sv_GW potentials at 520 eV. In, Ga and Zn count as bonded to O within 2.65, 2.35 and 2.5 Å, and to H within 2.45, 2.2 and 2.25, and H to O within 1.3. Against PySCF's r²SCAN with all electrons in 11 small molecules, the gradients at In, Ga and Zn were on average 10 to 12% too small with the usual potentials, and 2 to 4% with semicore ones, which free the next s and p shells. With either they were about 4% too small at O, and 3% too large at H. In four cells of amorphous InGaZnO₄, semicore potentials raised In's by 10%, Ga's by 9% and Zn's by 4%. No value here is corrected for that. In five defects' cells with the usual potentials, a cutoff of 600 eV or four k-points moved an element's in r²SCAN by under 1% on average. No larger cell was tried, and no second code has repeated a film. Against seven measured couplings of Zn, Ga and O in crystalline oxides and hydroxides, r²SCAN's median miss was 20%, which misses our bar of 15%, LAK's 20% and HSE06's 18%. r²SCAN's were 20 to 26% too small at three Ga, 43% at the one Zn, and up to 17% too large at three O. With semicore potentials, which we tried afterwards, its median miss was 18%. We found none at In or H, or in a film. The methods share their atoms, so they can agree on a difference that is only the sample's scatter."], "members": [{"member": "In:Ga:Zn = 2:1:3, cooled at 10 K/ps", "note": "Over 7 values, with a standard error of about 0.4.", "r²SCAN": 15.0, "LAK": 15.1, "HSE06": 15.6, "semicore r²SCAN": 16.3}, {"member": "In:Ga:Zn = 5:1:3, cooled at 10 K/ps", "note": "Over 6 values, with a standard error of about 0.9.", "r²SCAN": 14.9, "LAK": 14.9, "HSE06": 15.5, "semicore r²SCAN": 16.2}], "agreement": {"margin": 1.3, "all methods": {"on_each_member's_sign": {"agree": 2, "disagree": 0}, "on_each_pair's_order": {"agree": 0, "disagree": 0, "too_close_to_tell": 1}}, "LAK against r²SCAN": {"on_each_member's_sign": {"agree": 2, "disagree": 0}, "on_each_pair's_order": {"agree": 0, "disagree": 0, "too_close_to_tell": 1}, "mean_difference": 0.05, "mean_absolute_difference_as_percent_of_the_mean_size": 0.3, "mean_absolute_difference_in_changes_between_members_as_percent_of_their_mean_size": null}, "HSE06 against r²SCAN": {"on_each_member's_sign": {"agree": 2, "disagree": 0}, "on_each_pair's_order": {"agree": 0, "disagree": 0, "too_close_to_tell": 1}, "mean_difference": 0.6, "mean_absolute_difference_as_percent_of_the_mean_size": 4.0, "mean_absolute_difference_in_changes_between_members_as_percent_of_their_mean_size": null}, "semicore r²SCAN against r²SCAN": {"on_each_member's_sign": {"agree": 2, "disagree": 0}, "on_each_pair's_order": {"agree": 0, "disagree": 0, "too_close_to_tell": 1}, "mean_difference": 1.3, "mean_absolute_difference_as_percent_of_the_mean_size": 8.7, "mean_absolute_difference_in_changes_between_members_as_percent_of_their_mean_size": null}}}]}